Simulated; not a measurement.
{"formula": "Nb4MoRh5", "space_group": "Pmmm", "property": "plasma frequency and Fermi velocity", "method": {"name": "r²SCAN", "program": "The DFT code and BoltzTraP2 26.3.1", "known_error": "In our tests on 28 metals, its plasma frequencies missed the measured ones by 13% in the median and were mostly too high, most of all in the magnets Fe and FeSn, at 1.7 and 2.6 times the measured."}, "notes": ["BoltzTraP2 interpolated the bands from 4115 irreducible k-points. The sums over the Fermi surface are at 300 K, without spin–orbit coupling. The plasma frequency is Drude's, unscreened. All electrons are taken to have one mean free path λ, which isn't calculated. Correlations that make electrons heavier are left out."], "values": {"plasma_frequency_eV": 6.55, "rms_fermi_velocity_1e5_m_per_s": 5.61, "resistivity_times_mean_free_path_1e-16_ohm_m2": 6.86, "lowest_plasma_frequency_eV": 5.68, "highest_plasma_frequency_eV": 7.06, "resistivity_times_mean_free_path_along_best_axis_1e-16_ohm_m2": 6.0, "resistivity_times_mean_free_path_along_worst_axis_1e-16_ohm_m2": 9.59}, "structure": {"cell": {"a": 2.817, "b": 3.861, "c": 14.16}, "sites": [["Nb", "2q", 0, 0, 0.1937], ["Nb", "2q", 0, 0, 0.3983], ["Mo", "1a", 0, 0, 0], ["Rh", "1h", 0.5, 0.5, 0.5], ["Rh", "2t", 0.5, 0.5, 0.0961], ["Rh", "2t", 0.5, 0.5, 0.2979]], "relaxed_in": "r²SCAN", "starting_structure": "a calculated one from the Alexandria database"}, "ground_state": {"method": "r²SCAN", "program": "dft", "energy_above_hull_meV_per_atom": 44, "magnetic_order": "none"}, "notes_on_the_results": {"notes": ["The plasma frequency is 7.06 eV along b, 6.82 along a and 5.68 along c, with a root mean square of 6.55. On their own k-mesh, these sums have 0.80 states per eV and atom at the Fermi level.", "The resistivity times λ is 6.00 × 10⁻¹⁶ Ω m² along a, 6.02 along b and 9.59 along c, with a harmonic mean of 6.86."]}, "run_times": {"this_property": ["r²SCAN single point with band energies, 13 runs (10 atoms, 280 k-points): from 7 s (bands at 106 k-points) to 39 s (bands at 1,029 k-points) on 16 vCPUs, summing to 4.6 min.", "BoltzTraP2, band interpolation and Boltzmann transport, 4 runs (10 atoms): from 10 s (12 bands, 106 irreducible k-points) to 28 s (13 bands, 1,599 irreducible k-points) on 4 vCPUs (AMD EPYC), summing to 65 s.", "BoltzTraP2, band interpolation and Boltzmann transport (10 atoms, 13 bands, 4,115 irreducible k-points): 90 s on 32 vCPUs (AMD EPYC).", "Together these used 2.1 vCPU-hours."]}}